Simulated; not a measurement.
{"formula": "Pr5Sn3", "space_group": "P6_3/mcm", "property": "orbital make-up of the electronic states", "method": {"name": "r²SCAN, with Löwdin's projections of the states", "program": "our DFT code", "known_error": "In our tests on 61 crystals, our DFT code and VASP agreed within 0.05 eV on a centre and 1 point on a share nine times in ten, but another choice of orbitals often changes a share by 10 to 60% of itself, and typically moves a centre by 0.1 eV, or by 0.3 for an early metal's d and 0.7 for a metal's p."}, "notes": ["Our DFT code projects the states on free atoms' orbitals, made orthogonal by Löwdin's method, and our own script averages over energy, so counts and shares are approximate.", "The values leave out spin–orbit coupling.", "The remaining notes are on the crystal's structure and ground state.", "Pr is calculated as trivalent, with its 4f electrons held in the core, so their moment and levels are left out. Its PAW file is pslibrary's, regenerated with an added f projector that was set by agreement with VASP.", "The ground state's values with spin–orbit coupling are our DFT code's without it, plus the changes that VASP finds in r²SCAN, since our DFT code can't add it with our PAW files that hold 4f electrons in the core."], "caution": "The crystal's structure or ground state is in some doubt; see the notes after the results.", "values": {"filled_shells": null, "shares_at_the_fermi_level_percent": null}, "structure": {"cell": {"a": 9.372, "c": 6.945}, "sites": [["Pr", "4d", "1/3", "2/3", 0], ["Pr", "6g", 0.2432, 0, 0.25], ["Sn", "6g", 0.6067, 0, 0.25]], "relaxed_in": "r²SCAN", "starting_structure": "a calculated one from the Materials Project"}, "ground_state": {"method": "r²SCAN", "program": "our DFT code", "energy_above_hull_meV_per_atom": 0, "magnetic_order_without_4f_moments": "ferromagnetic", "kind_of_order_is_decided_in_this_method": false}, "notes_on_the_results": {"notes": ["A run for this analysis departs from the ground state's: a moment differs by 0.16 μB. So one of the two isn't converged, or they are in different states. For that reason its figures, which follow, don't count as the crystal's values. Filled states per atom, of the shells that this analysis covers, with their centre, and in brackets their mean energies around the 10% and the 90% mark: Pr 5d, 2.1 electrons at −1.38 eV (−4.79 to −0.20); Sn 5s, 1.4 electrons at −7.00 eV (−7.51 to −5.78); Sn 5p, 3.1 electrons at −1.64 eV (−2.81 to −0.70). Energies are from the Fermi level, and states are counted down to −17 eV. A shell may have gaps between its marks, and a little weight in a distant band can pull either one far out. The d shell of Pr is wide enough to take in part of its neighbours' states, so its count can be too high.", "A run for this analysis departs from the ground state's: a moment differs by 0.16 μB. So one of the two isn't converged, or they are in different states. For that reason its figures, which follow, don't count as the crystal's values. States at the Fermi level, per eV and per atom of each element: Pr 5d 0.944, Sn 5s 0.009 and Sn 5p 0.172. So the states there are 82% Pr 5d, 9% Sn 5p and 8% in other orbitals. The d shell of Pr is wide enough to take in part of its neighbours' states, so its share can be too high. All the states, of both spins, per eV and atom: 0.716 at the Fermi level. Below it they average 0.901 over 0.3 eV and 0.968 over 1.5 eV, and above it 0.815 and 0.877. Within 1.5 eV of the Fermi level, and averaged over about 0.1 eV, that density is highest (1.67) at −0.85 eV, and stays above half of that from −1.13 to −0.68 eV. It is lowest (0.30) at −0.50 eV.", "The remaining notes are on the crystal's structure and ground state.", "DFT often gives a metal weak moments, outside its 4f shells, that the real one lacks, so this one's may not be real."]}, "run_times": {"this_property": ["Our DFT code, r²SCAN single point with density of states, 2 runs (16 atoms, 640-point k-mesh for the density of states, spin-polarised): 2.1 min (5×5×5 k-mesh) and 3.5 min (392 k-points) on 16 vCPUs (AMD EPYC)."]}}